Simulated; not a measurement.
{"formula": "Sc2TeO6", "space_group": "P4_2/mnm", "property": "point defect", "of": {"defect": "Sc vacancy"}, "method": {"name": "HSE06 supercell at one k-point, with the atoms held where r²SCAN left them after a search in PBEsol, and corrected for its size", "program": "VASP 6.6.1, with our DFT code for the band gap and the permittivities, and pydefect 0.10.1 for the correction", "known_error": "This sort of defect wasn't checked systematically, but donors' levels deeper than 0.1 eV were 0.3 eV from measured ones on average, and anion vacancies' 0.5 eV; it binds localised holes less deeply than our study in r²SCAN, by up to 2 eV in the widest gaps."}, "notes": ["Charges from +3 to −3 were calculated, in a supercell of 72 atoms whose images lie 9.5 Å apart. There, at one mean-value k-point, away from Γ, VASP relaxed 40 defect structures with PBEsol, and then, with r²SCAN, the best at each charge that the defect held. A relaxation stops, often at its first step in the second functional, once it is predicted to gain under 4 meV more in the first or 8 meV in the second, and that gain is counted. One that runs out of steps may have up to 50 meV left. The size correction (after Kumagai and Oba) uses a static permittivity of 14.7 to 15.6 by axis.", "VASP then ran HSE06 on six of the defect's structures and on the perfect cell, with the atoms held. Those are the states that were stable in r²SCAN or might become so, and the hybrid hasn't tested any other charge. The valence-band top is the perfect cell's highest level, moved by r²SCAN's step from its k-point to the true top, and the gap of 4.3 eV is HSE06's by our DFT code. These values leave out spin–orbit coupling, which hardly changes the ground state's gap.", "Only the nearest neighbours are listed, so longer bonds may be left out.", "The remaining notes are on the crystal's structure and ground state.", "The gap in r²SCAN is typically 20 to 30% too narrow, by our tests."], "caution": "Some of these results are doubtful; see the notes after them.", "values": {"host_band_gap_eV": 4.35, "stable_charges": [1, 0, -3], "further_charges_may_be_stable": true, "transition_levels": [{"charges": "+1/0", "above_valence_band_eV": 1.18, "below_conduction_band_eV": 3.17}, {"charges": "0/-3", "above_valence_band_eV": 1.23, "below_conduction_band_eV": 3.11}]}, "structure": {"cell": {"a": 4.739, "c": 9.46}, "sites": [["Sc", "4e", 0, 0, 0.3351], ["Te", "2a", 0, 0, 0], ["O", "4f", 0.2889, 0.2889, 0], ["O", "8j", 0.3117, 0.3117, 0.3463]], "relaxed_in": "r²SCAN", "starting_structure": "a calculated one from the Alexandria database"}, "ground_state": {"method": "r²SCAN", "program": "our DFT code", "energy_above_hull_meV_per_atom": 11, "magnetic_order": "none"}, "notes_on_the_results": {"notes": ["As the Fermi level rises through the gap, the defect's charge goes from +1 to 0, then −3. (+1/0) lies 1.18 eV above the valence-band top and 3.17 eV below the conduction-band bottom. (0/−3) lies 1.23 eV above the valence-band top and 3.11 eV below the conduction-band bottom. It takes more than one electron at once (negative U), and there the charge −1 lies 0.21 eV higher and −2 lies 0.05 eV higher.", "Counting from the valence-band top, the study from r²SCAN's energies, in the same gap, has (+3/+1) unsettled at 0.10 eV; (+1/−2) at 1.05 eV; (−2/−3) at 1.43 eV. That study's energy at a charge of −2 isn't plain r²SCAN's, whose self-interaction tends to spread a carrier. The trapped hole's energy is taken from its orbital, as calculated in the same structure without that carrier.", "At a charge of −3, its 6 nearest O (at first 2.09 to 2.13 Å away) move about 0.1 Å outwards. At a charge of 0, with one unpaired electron and 93% of the atoms' spin on two O, one O atom nearby moves 1.5 Å, and then has 1 O at 1.32 Å. At a charge of +1, one O atom nearby moves 2.1 Å, into the empty site, and then has 2 O at 1.45 to 1.50 Å.", "At a charge of +1, HSE06 leaves a force of 1.6 eV/Å, net of any in the perfect cell, on an atom, so that state might gain up to some tenths of an eV by relaxing. With self-interaction taken out, the study in r²SCAN traps a hole 1.43 eV from the valence-band top, at a charge of −2. Methods can differ by half an eV or more on such a carrier, even on one structure.", "At a charge of −1 at least one starting structure didn't settle, or rearranged the whole cell, and is left out. At a charge of −1 or above, the vacancy's holes can bond the anions around it in many ways. So further starting structures brought those anions together, or moved one towards the empty site. The most promising new structures, if any, were also relaxed in r²SCAN, and count where it finds them clearly lower. A still lower one isn't ruled out.", "The study in r²SCAN has these doubts, which the hybrid hasn't tested. With the Fermi level at the valence-band top, Te on Sc's site and a distant vacancy of Te together cost 3.3 eV less, so there this vacancy may turn into such a pair.", "HSE06 often makes so wide a gap too narrow, by a few tenths of an eV or, in the widest, by over 2 eV, so levels may lie further from one edge or both than is given, and one just inside the true gap may be missed.", "The remaining notes are on the crystal's structure and ground state.", "The crystal lies 11 meV per atom above another structure of this formula, one from the Materials Project in space group P321."]}, "run_times": {"this_property": ["Our DFT code, r²SCAN single point (18 atoms, 75 k-points): 12 s on 4 vCPUs (Intel Xeon).", "Our DFT code, HSE06 single point with band energies (18 atoms, 32 k-points, bands at 1 k-point): 21 s on 16 vCPUs (AMD EPYC).", "Our DFT code, r²SCAN single point with band energies (18 atoms, 108 k-points, bands at 4 k-points): 21 s on 4 vCPUs (Intel Xeon).", "Our DFT code, r²SCAN DFPT Γ-point phonons, permittivity and Born charges with their ground state (18 atoms, 75 k-points, further k-points of its own for the field's response): 21 s on 16 vCPUs (AMD EPYC).", "pydefect, finite-size charge corrections, 59 runs: 1 to 4 s each on 4 vCPUs, summing to 2.4 min.", "Its runs, timed or not, include those on the perfect crystal, and the semilocal search for the defect's structures."]}}